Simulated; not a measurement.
{"material": "amorphous As₂₈Ge₁₇Se₅₅", "family": "infrared chalcogenide glasses", "design": {"base": "Se", "second": "Ge", "second_percent": 17, "third": "As", "third_percent": 28, "fourth": null, "fourth_percent": 0}, "nominal_atomic_percent": {"As": 28.0, "Ge": 17.0, "Se": 55.0}, "method": "One cell of this glass, which learned potentials quenched from the melt and DFT then relaxed. One cell's values scatter about the glass's. The melts were cooled under a load, which was chosen to bring six trial glasses near their measured densities. So fast a quench leaves more disorder than a real glass has, and the composition may really crystallise or unmix. VASP then calculated the cells in r²SCAN+rVV10 at one k-point, without spin. A learned potential proposes how the ions follow a strain or a field, and directions in which it slides are pinned. That can leave one cell's modulus a fifth too high. The moduli are Voigt's averages, an upper bound. Neighbours are counted within 0.4 Å of the sum of their covalent radii but not across four-membered rings, and their means are over the atoms. The mean bond length averages each kind of bond's median. The formation energy is from the elements' crystals and molecules, with no correction. The electrons' responses are plain r²SCAN's. The spectrum is of independent electrons on a finer mesh, with the empty bands raised by HSE06's shift. Tauc's line is fitted where α is 100,000 to 400,000 per cm. The index is at 1550 nm, from that spectrum alone. The index leaves out the defects' absorption, below the Tauc gap or under 0.25 eV in r²SCAN. A nearly gapless cell's index can be a fifth from the others'.", "check_against_measurements": {"summary": "Against measurements on chalcogenide films and glasses, this method's mean error, and its root-mean-square error in a change, were: density 3% low and 4% (32 cases, and 1 with no value); Young's modulus 14% low and 20% (32 cases); index 7% high and 11% (18 cases); dielectric constant κ 4% high and 24% (8 cases, and 2 with no value); Tauc gap 22% low and 29% (27 cases). Over amorphous materials of all sorts, they were 1% high and 2% for 50 bond lengths, and 1% high and 13% for 53 coordination numbers. Between like materials the Tauc gap did no better than predicting no change. There were too few cases to judge dielectric constant κ. No formation energy or thermal conductivity was compared.", "properties": {"density": {"bar": "met", "least_change_taken_as_resolved": "10%"}, "Young's modulus": {"bar": "missed, with an error in a change of 20%, against a bar of 13% and 44% for predicting no change", "least_change_taken_as_resolved": "22%"}, "refractive index": {"bar": "missed, with an error in a change of 11%, against a bar of 3.5% and 22% for predicting no change", "least_change_taken_as_resolved": "13%"}, "mean bond length": {"bar": "missed, with an error in a change of 2.7% among films, against a bar of 2% and 22% for predicting no change", "least_change_taken_as_resolved": "4%"}, "mean coordination number": {"bar": "missed, with an error in a change of 13% (15% among films), against a bar of 10% and 69% for predicting no change", "least_change_taken_as_resolved": "17%"}}, "failed": {"Tauc gap, between like materials": "an error in a change of 29%, against a bar of 9% and 24% for predicting no change"}}, "atoms_in_the_cell": {"As": 28, "Ge": 17, "Se": 55}, "density_g_per_cm3": 4.485, "youngs_modulus_gpa": 17.615, "mean_coordination": 2.62, "mean_bond_length_angstrom": 2.42, "formation_energy_ev_per_atom": -0.098, "static_dielectric_constant": 10.746, "refractive_index": 2.86, "tauc_gap_ev": 1.471, "bulk_modulus_gpa": 14.824, "shear_modulus_gpa": 6.765, "electronic_dielectric_constant": 7.684, "hse06_gap_between_levels_at_gamma_ev": 1.408, "failures": [], "structure_from_the_learned_potential": {"cubic_cell_side_angstrom": 14.225, "positions_angstrom": {"As": [[7.431, 12.512, 5.805], [1.626, 13.224, 1.951], [7.618, 13.087, 10.066], [9.443, 10.571, 13.999], [1.728, 12.118, 6.642], [0.14, 1.948, 1.22], [9.223, 10.722, 6.555], [0.499, 2.122, 9.744], [7.239, 9.668, 8.944], [0.043, 5.316, 9.511], [1.391, 14.066, 10.393], [9.91, 10.764, 11.558], [7.492, 11.093, 1.21], [6.787, 5.436, 12.838], [10.261, 2.372, 0.871], [2.074, 4.903, 10.972], [11.304, 0.398, 14.021], [4.463, 13.128, 13.957], [7.782, 3.293, 4.007], [6.042, 0.503, 11.092], [8.667, 2.78, 12.475], [6.14, 5.18, 4.376], [11.677, 11.377, 0.501], [5.26, 11.391, 6.456], [9.803, 8.319, 0.662], [2.523, 7.36, 2.453], [13.584, 1.06, 13.245], [6.84, 13.727, 13.307]], "Ge": [[6.695, 0.096, 2.417], [13.171, 7.308, 6.86], [12.274, 4.73, 3.013], [5.233, 5.486, 1.309], [2.065, 10.611, 13.182], [3.24, 9.163, 4.905], [9.815, 5.697, 5.848], [11.534, 4.024, 13.767], [11.355, 2.3, 5.779], [13.356, 0.82, 8.214], [7.972, 7.959, 10.615], [12.748, 10.109, 5.573], [9.868, 14.106, 7.395], [6.741, 6.537, 7.6], [2.537, 2.249, 8.379], [0.185, 3.517, 6.377], [1.301, 8.18, 11.465]], "Se": [[11.563, 2.452, 2.886], [6.63, 7.874, 12.582], [13.496, 7.086, 10.945], [0.647, 12.269, 14.126], [10.092, 0.846, 11.993], [13.2, 3.209, 12.304], [11.04, 1.664, 8.489], [2.302, 9.804, 6.988], [4.444, 4.085, 3.034], [3.137, 7.016, 10.615], [6.038, 11.298, 10.28], [5.358, 8.342, 8.296], [0.13, 4.63, 4.084], [8.62, 12.861, 2.432], [13.448, 8.027, 4.645], [1.258, 8.474, 13.824], [12.565, 9.398, 7.846], [13.754, 12.946, 9.23], [11.578, 5.576, 7.418], [12.141, 11.288, 12.309], [13.772, 1.007, 5.914], [8.786, 3.535, 6.22], [12.56, 5.722, 0.859], [14.174, 11.914, 4.951], [5.367, 4.84, 6.665], [4.855, 12.844, 2.128], [3.815, 3.771, 9.72], [2.412, 1.141, 1.176], [4.765, 7.769, 1.653], [2.593, 2.884, 6.127], [10.354, 6.048, 3.591], [1.574, 10.462, 10.839], [5.555, 9.781, 4.721], [7.582, 5.336, 0.904], [10.654, 10.792, 4.614], [3.662, 12.87, 5.328], [4.527, 4.741, 13.414], [10.489, 11.991, 8.2], [13.72, 0.009, 2.494], [4.402, 10.764, 13.56], [6.363, 1.367, 4.418], [7.442, 2.389, 10.426], [3.225, 14.214, 8.796], [6.637, 1.46, 0.47], [10.26, 8.417, 11.154], [10.173, 0.24, 5.133], [1.018, 6.468, 7.649], [8.229, 9.099, 2.371], [8.266, 7.482, 6.021], [3.041, 6.838, 4.773], [12.001, 9.119, 1.326], [7.97, 5.821, 9.508], [9.992, 4.822, 12.101], [2.088, 9.715, 2.895], [7.398, 14.075, 7.728]]}}, "structure_relaxed_by_dft": {"cubic_cell_side_angstrom": 14.165, "positions_angstrom": {"As": [[7.513, 12.502, 5.767], [1.631, 13.248, 1.751], [7.446, 12.956, 10.035], [9.262, 10.622, 13.869], [1.755, 12.271, 6.536], [14.123, 1.973, 1.314], [9.213, 10.666, 6.525], [0.556, 1.96, 9.701], [7.18, 9.55, 8.752], [0.024, 5.183, 9.45], [1.363, 13.83, 10.385], [9.694, 10.79, 11.394], [7.406, 11.063, 1.328], [6.753, 5.47, 12.712], [9.833, 2.764, 0.712], [2.068, 4.706, 10.906], [10.815, 0.61, 14.117], [4.494, 13.145, 13.925], [7.797, 3.346, 3.982], [5.859, 0.428, 11.018], [8.706, 3.013, 12.638], [6.089, 5.192, 4.398], [11.53, 11.429, 0.346], [5.329, 11.413, 6.414], [9.737, 8.341, 0.488], [2.543, 7.314, 2.528], [13.166, 1.051, 13.384], [6.852, 13.694, 13.261]], "Ge": [[6.696, 0.189, 2.42], [13.129, 7.243, 6.841], [12.332, 4.573, 3.143], [5.208, 5.506, 1.297], [2.078, 10.526, 13.132], [3.241, 9.217, 4.926], [9.813, 5.649, 5.835], [11.501, 4.192, 13.794], [11.44, 2.293, 5.615], [13.264, 0.72, 8.19], [7.935, 7.905, 10.483], [12.738, 10.034, 5.523], [9.875, 14.085, 7.456], [6.702, 6.39, 7.548], [2.631, 2.044, 8.382], [0.32, 3.411, 6.472], [1.346, 7.997, 11.459]], "Se": [[11.548, 2.357, 3.074], [6.573, 7.926, 12.437], [13.474, 6.855, 11.048], [0.6, 12.197, 13.919], [9.788, 0.972, 11.955], [13.024, 3.152, 12.288], [11.044, 1.521, 8.745], [2.363, 9.975, 7.01], [4.419, 4.092, 3.025], [3.162, 6.809, 10.559], [5.913, 11.119, 10.071], [5.291, 8.204, 8.149], [0.257, 4.604, 4.239], [8.597, 12.859, 2.421], [13.441, 7.941, 4.619], [1.398, 8.347, 13.809], [12.522, 9.35, 7.798], [13.763, 12.735, 9.101], [11.562, 5.522, 7.436], [11.882, 11.579, 12.075], [13.755, 0.961, 5.893], [8.773, 3.513, 6.21], [12.804, 5.632, 1.048], [14.119, 11.857, 4.857], [5.336, 4.667, 6.644], [4.824, 12.914, 2.188], [3.887, 3.595, 9.723], [2.25, 1.222, 0.872], [4.767, 7.787, 1.69], [2.7, 2.66, 6.119], [10.418, 5.979, 3.592], [1.601, 10.27, 10.791], [5.539, 9.845, 4.615], [7.554, 5.403, 0.847], [10.672, 10.743, 4.562], [3.82, 13.042, 5.382], [4.498, 4.736, 13.363], [10.481, 11.92, 8.182], [13.694, 14.135, 2.559], [4.415, 10.785, 13.483], [6.378, 1.437, 4.425], [7.201, 2.045, 10.021], [3.276, 13.929, 8.848], [6.624, 1.518, 0.43], [10.204, 8.463, 11.091], [10.202, 0.196, 5.182], [1.041, 6.508, 7.734], [8.285, 9.026, 2.338], [8.194, 7.392, 5.974], [3.082, 6.879, 4.86], [12.009, 9.118, 0.92], [7.943, 5.726, 9.477], [10.001, 5.098, 12.155], [2.009, 9.66, 2.931], [7.403, 14.075, 7.744]]}}, "run_times": ["melt and quench on a learned NEP in LAMMPS, and an anneal on PET-MAD-S 1.6, 6 runs (100 atoms): 1,103 to 1,151 s each on 4 vCPUs (AMD EPYC).", "r²SCAN+rVV10 relaxation in VASP, 6 runs (100 atoms): 628 to 1,268 s each on 16 vCPUs (AMD EPYC, Intel Xeon).", "r²SCAN response to a field in VASP, 4 runs (100 atoms): 1,209 to 2,329 s each on 16 vCPUs (AMD EPYC, Intel Xeon).", "r²SCAN+rVV10 force constants in VASP, 4 runs (100 atoms): 415 to 793 s each on 16 vCPUs (AMD EPYC, Intel Xeon).", "r²SCAN+rVV10 elastic constants in VASP, 6 runs (100 atoms): 778 to 972 s each on 16 vCPUs (AMD EPYC, Intel Xeon).", "HSE06 levels in VASP, 4 runs (100 atoms): 146 to 194 s each on 16 vCPUs (AMD EPYC, Intel Xeon).", "r²SCAN optical spectrum in VASP, 4 runs (100 atoms): 339 to 543 s each on 16 vCPUs (AMD EPYC, Intel Xeon)."]}